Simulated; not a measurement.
{"material": "amorphous Zr₀.₈Ca₀.₂O₁.₈ on GaN", "family": "amorphous insulators on GaN and silicon carbide", "design": {"channel": "GaN", "host": "Zr", "guest": "Ca", "share": 0.2, "nitrogen": 0}, "what": "one periodic stack of partly crystallised Zr₀.₈Ca₀.₂O₁.₈ and GaN(0001), with two interfaces", "formula": "Ca8Ga120Zr32H18N120O81", "method": "Quenched from the melt with the learned potential PET-MAD, and partly relaxed in r²SCAN with the channel's inner planes held. The barriers use this stack's line-up, HSE06 edges for the channel, and dielectric-dependent PBE0 edges for the vibrating glass. The channel is two mirrored halves, whose backs are capped with hydrogen and face each other across a gap.", "check_against_measurements": {"summary": "Barriers for holes were compared with 18 photoemission values from three groups, mostly of simple oxides on GaN. A change of insulator within one group's values was 0.63 eV off, against 1.03 eV for predicting no change, but among the metal oxides alone it was hardly better than predicting no change. Barriers for electrons failed the same check (1.6 eV off, no better than no change), and oxynitrides, the interface's own dipole and the other properties are unchecked.", "properties": {"barrier for holes": {"bar": "missed, with an error in a change of 0.63 eV, where 0.5 was allowed and predicting no change gives 1.03", "least_change_taken_as_resolved": "0.65 eV"}}, "failed": {"barrier for electrons": "an error in a change of 1.63 eV, against a bar of 0.50 and 1.60 for predicting no change"}}, "known_limit": "Against 12 measured cases on GaN and SiC, ten of this method's conduction edges were within about 0.8 eV, as often high as low. MgO's was about 3 eV too low, and that of an oxide of Al and Ti 1.5 eV too high. So a change in the barrier for electrons between insulators was no better than predicting none.", "caveats": ["By our own rule, a cell is partly crystallised if its cations' strongest Bragg peak is over half a perfect crystal's. Glassy ones have 0.15 to 0.4 of it, and some lie between.", "The hybrid's gaps of these glasses can miss those of real films by about 2 eV either way. Silica's is 9.9 eV against a measured 8.9 (Afanas'ev and Stesmans, 2000), and MgO's barriers on GaN are 2.3 eV for holes and 0.1 for electrons, against a measured 1.2 and 2.8 (Supardan and colleagues, 2019)."], "against_photoemission": "This very pair wasn't compared. In the check's ZrO₂ on GaN, the insulator's conduction edge over the channel's valence edge is 0.32 eV below one group's measured value, and the barrier for holes is 0.75 eV above one group's measured value. This design may miss by another amount.", "quench_ps": 13.8, "partly_crystallised": true, "strongest_bragg_peak_of_the_cations": 0.532, "barriers_ev": {"electrons": 1.297, "holes": 1.367}, "r2scan_gap_at_one_k_point_ev": 2.43, "largest_force_left_ev_angstrom": 0.058, "structure_from_learned_potential": {"lattice_angstrom": [[9.567, 5.524, 0.0], [-9.567, 5.524, 0.0], [0.0, 0.0, 47.454]], "sites_fractional": [["Ga", 0.0032, 0.5043, 0.5902], ["Ga", 0.1686, 0.8355, 0.5903], ["Ga", 0.9999, 0.9994, 0.5911], ["Ga", 0.1708, 0.334, 0.5895], ["Ga", 0.3355, 0.6663, 0.5929], ["Ga", 0.3344, 0.1699, 0.5905], ["Ga", 0.504, 0.5006, 0.5932], ["Ga", 0.6634, 0.8317, 0.5899], ["Ga", 0.4971, 0.0012, 0.5917], ["Ga", 0.6702, 0.3352, 0.5934], ["Ga", 0.8381, 0.6667, 0.592], ["Ga", 0.8315, 0.1615, 0.5913], ["N", 0.1719, 0.6696, 0.5776], ["N", 0.3334, 0.0029, 0.5773], ["N", 0.1661, 0.165, 0.5771], ["N", 0.3392, 0.5021, 0.5779], ["N", 0.4979, 0.8355, 0.5779], ["N", 0.5043, 0.3352, 0.5786], ["N", 0.6695, 0.6657, 0.5786], ["N", 0.8321, 0.998, 0.5771], ["N", 0.667, 0.1676, 0.5787], ["N", 0.8336, 0.4989, 0.5778], ["N", 0.0005, 0.8327, 0.5777], ["N", 0.9996, 0.3322, 0.5787], ["Ga", 0.1681, 0.6673, 0.5366], ["Ga", 0.3335, 0.0004, 0.5364], ["Ga", 0.1665, 0.166, 0.5363], ["Ga", 0.3351, 0.5011, 0.5368], ["Ga", 0.4992, 0.8336, 0.5368], ["Ga", 0.5012, 0.3341, 0.5372], ["Ga", 0.667, 0.6659, 0.537], ["Ga", 0.8332, 0.9999, 0.5363], ["Ga", 0.6666, 0.1671, 0.5372], ["Ga", 0.8328, 0.4995, 0.5368], ["Ga", 0.9997, 0.833, 0.5366], ["Ga", 0.9996, 0.3329, 0.5369], ["N", 0.0, 0.5, 0.523], ["N", 0.1667, 0.8333, 0.523], ["N", 0.0, 0.0, 0.523], ["N", 0.1667, 0.3333, 0.523], ["N", 0.3333, 0.6667, 0.523], ["N", 0.3333, 0.1667, 0.523], ["N", 0.5, 0.5, 0.523], ["N", 0.6667, 0.8333, 0.523], ["N", 0.5, 0.0, 0.523], ["N", 0.6667, 0.3333, 0.523], ["N", 0.8333, 0.6667, 0.523], ["N", 0.8333, 0.1667, 0.523], ["Ga", 0.0, 0.5, 0.4818], ["Ga", 0.1667, 0.8333, 0.4818], ["Ga", 0.0, 0.0, 0.4818], ["Ga", 0.1667, 0.3333, 0.4818], ["Ga", 0.3333, 0.6667, 0.4818], ["Ga", 0.3333, 0.1667, 0.4818], ["Ga", 0.5, 0.5, 0.4818], ["Ga", 0.6667, 0.8333, 0.4818], ["Ga", 0.5, 0.0, 0.4818], ["Ga", 0.6667, 0.3333, 0.4818], ["Ga", 0.8333, 0.6667, 0.4818], ["Ga", 0.8333, 0.1667, 0.4818], ["N", 0.1667, 0.6667, 0.4683], ["N", 0.3333, 1.0, 0.4683], ["N", 0.1667, 0.1667, 0.4683], ["N", 0.3333, 0.5, 0.4683], ["N", 0.5, 0.8333, 0.4683], ["N", 0.5, 0.3333, 0.4683], ["N", 0.6667, 0.6667, 0.4683], ["N", 0.8333, 1.0, 0.4683], ["N", 0.6667, 0.1667, 0.4683], ["N", 0.8333, 0.5, 0.4683], ["N", 0.0, 0.8333, 0.4683], ["N", 1.0, 0.3333, 0.4683], ["Ga", 0.1667, 0.6667, 0.4271], ["Ga", 0.3333, 1.0, 0.4271], ["Ga", 0.1667, 0.1667, 0.4271], ["Ga", 0.3333, 0.5, 0.4271], ["Ga", 0.5, 0.8333, 0.4271], ["Ga", 0.5, 0.3333, 0.4271], ["Ga", 0.6667, 0.6667, 0.4271], ["Ga", 0.8333, 1.0, 0.4271], ["Ga", 0.6667, 0.1667, 0.4271], ["Ga", 0.8333, 0.5, 0.4271], ["Ga", 0.0, 0.8333, 0.4271], ["Ga", 1.0, 0.3333, 0.4271], ["N", 0.0, 0.5, 0.4136], ["N", 0.1667, 0.8333, 0.4136], ["N", 0.0, 0.0, 0.4136], ["N", 0.1667, 0.3333, 0.4136], ["N", 0.3333, 0.6667, 0.4136], ["N", 0.3333, 0.1667, 0.4136], ["N", 0.5, 0.5, 0.4136], ["N", 0.6667, 0.8333, 0.4136], ["N", 0.5, 0.0, 0.4136], ["N", 0.6667, 0.3333, 0.4136], ["N", 0.8333, 0.6667, 0.4136], ["N", 0.8333, 0.1667, 0.4136], ["Ga", 0.0, 0.5, 0.3723], ["Ga", 0.1667, 0.8333, 0.3723], ["Ga", 0.0, 0.0, 0.3723], ["Ga", 0.1667, 0.3333, 0.3723], ["Ga", 0.3333, 0.6667, 0.3723], ["Ga", 0.3333, 0.1667, 0.3723], ["Ga", 0.5, 0.5, 0.3723], ["Ga", 0.6667, 0.8333, 0.3723], ["Ga", 0.5, 0.0, 0.3723], ["Ga", 0.6667, 0.3333, 0.3723], ["Ga", 0.8333, 0.6667, 0.3723], ["Ga", 0.8333, 0.1667, 0.3723], ["N", 0.1667, 0.6667, 0.3588], ["N", 0.3333, 1.0, 0.3588], ["N", 0.1667, 0.1667, 0.3588], ["N", 0.3333, 0.5, 0.3588], ["N", 0.5, 0.8333, 0.3588], ["N", 0.5, 0.3333, 0.3588], ["N", 0.6667, 0.6667, 0.3588], ["N", 0.8333, 1.0, 0.3588], ["N", 0.6667, 0.1667, 0.3588], ["N", 0.8333, 0.5, 0.3588], ["N", 0.0, 0.8333, 0.3588], ["N", 1.0, 0.3333, 0.3588], ["H", 0.3333, 1.0, 0.3374], ["H", 0.1667, 0.1667, 0.3374], ["H", 0.3333, 0.5, 0.3374], ["H", 0.5, 0.8333, 0.3374], ["H", 0.6667, 0.6667, 0.3374], ["H", 0.6667, 0.1667, 0.3374], ["H", 0.8333, 0.5, 0.3374], ["H", 0.0, 0.8333, 0.3374], ["H", 1.0, 0.3333, 0.3374], ["Ga", 0.998, 0.4972, 0.9978], ["Ga", 0.164, 0.8312, 0.003], ["Ga", 0.0007, 0.9962, 0.0008], ["Ga", 0.1629, 0.3262, 0.9992], ["Ga", 0.3292, 0.6663, 0.9991], ["Ga", 0.3362, 0.1697, 0.0036], ["Ga", 0.5004, 0.5023, 0.9981], ["Ga", 0.6647, 0.832, 0.9987], ["Ga", 0.4979, 1.0, 0.0005], ["Ga", 0.6709, 0.3357, 0.9994], ["Ga", 0.8309, 0.6673, 0.0002], ["Ga", 0.8285, 0.1624, 0.9986], ["N", 0.1629, 0.6619, 0.0137], ["N", 0.3325, 0.9995, 0.0146], ["N", 0.1651, 0.1638, 0.0145], ["N", 0.33, 0.498, 0.0118], ["N", 0.4984, 0.8323, 0.0126], ["N", 0.5051, 0.3393, 0.0135], ["N", 0.6646, 0.6675, 0.0133], ["N", 0.8328, 0.9975, 0.0123], ["N", 0.6646, 0.1658, 0.0135], ["N", 0.8345, 0.5021, 0.0129], ["N", 0.9968, 0.8304, 0.0147], ["N", 0.9973, 0.3289, 0.0123], ["Ga", 0.1659, 0.6648, 0.0547], ["Ga", 0.3337, 0.9998, 0.0555], ["Ga", 0.166, 0.1665, 0.0552], ["Ga", 0.3331, 0.4996, 0.0538], ["Ga", 0.5, 0.833, 0.0543], ["Ga", 0.5021, 0.3356, 0.0547], ["Ga", 0.6663, 0.6669, 0.0543], ["Ga", 0.833, 0.9998, 0.0541], ["Ga", 0.6668, 0.1668, 0.0545], ["Ga", 0.834, 0.5005, 0.0542], ["Ga", 0.9991, 0.8328, 0.0553], ["Ga", 0.9996, 0.3328, 0.0538], ["N", 0.0, 0.5, 0.0682], ["N", 0.1667, 0.8333, 0.0682], ["N", 0.0, 0.0, 0.0682], ["N", 0.1667, 0.3333, 0.0682], ["N", 0.3333, 0.6667, 0.0682], ["N", 0.3333, 0.1667, 0.0682], ["N", 0.5, 0.5, 0.0682], ["N", 0.6667, 0.8333, 0.0682], ["N", 0.5, 0.0, 0.0682], ["N", 0.6667, 0.3333, 0.0682], ["N", 0.8333, 0.6667, 0.0682], ["N", 0.8333, 0.1667, 0.0682], ["Ga", 0.0, 0.5, 0.1095], ["Ga", 0.1667, 0.8333, 0.1095], ["Ga", 0.0, 0.0, 0.1095], ["Ga", 0.1667, 0.3333, 0.1095], ["Ga", 0.3333, 0.6667, 0.1095], ["Ga", 0.3333, 0.1667, 0.1095], ["Ga", 0.5, 0.5, 0.1095], ["Ga", 0.6667, 0.8333, 0.1095], ["Ga", 0.5, 0.0, 0.1095], ["Ga", 0.6667, 0.3333, 0.1095], ["Ga", 0.8333, 0.6667, 0.1095], ["Ga", 0.8333, 0.1667, 0.1095], ["N", 0.1667, 0.6667, 0.123], ["N", 0.3333, 1.0, 0.123], ["N", 0.1667, 0.1667, 0.123], ["N", 0.3333, 0.5, 0.123], ["N", 0.5, 0.8333, 0.123], ["N", 0.5, 0.3333, 0.123], ["N", 0.6667, 0.6667, 0.123], ["N", 0.8333, 1.0, 0.123], ["N", 0.6667, 0.1667, 0.123], ["N", 0.8333, 0.5, 0.123], ["N", 0.0, 0.8333, 0.123], ["N", 1.0, 0.3333, 0.123], ["Ga", 0.1667, 0.6667, 0.1642], ["Ga", 0.3333, 1.0, 0.1642], ["Ga", 0.1667, 0.1667, 0.1642], ["Ga", 0.3333, 0.5, 0.1642], ["Ga", 0.5, 0.8333, 0.1642], ["Ga", 0.5, 0.3333, 0.1642], ["Ga", 0.6667, 0.6667, 0.1642], ["Ga", 0.8333, 1.0, 0.1642], ["Ga", 0.6667, 0.1667, 0.1642], ["Ga", 0.8333, 0.5, 0.1642], ["Ga", 0.0, 0.8333, 0.1642], ["Ga", 1.0, 0.3333, 0.1642], ["N", 0.0, 0.5, 0.1777], ["N", 0.1667, 0.8333, 0.1777], ["N", 0.0, 0.0, 0.1777], ["N", 0.1667, 0.3333, 0.1777], ["N", 0.3333, 0.6667, 0.1777], ["N", 0.3333, 0.1667, 0.1777], ["N", 0.5, 0.5, 0.1777], ["N", 0.6667, 0.8333, 0.1777], ["N", 0.5, 0.0, 0.1777], ["N", 0.6667, 0.3333, 0.1777], ["N", 0.8333, 0.6667, 0.1777], ["N", 0.8333, 0.1667, 0.1777], ["Ga", 0.0, 0.5, 0.2189], ["Ga", 0.1667, 0.8333, 0.2189], ["Ga", 0.0, 0.0, 0.2189], ["Ga", 0.1667, 0.3333, 0.2189], ["Ga", 0.3333, 0.6667, 0.2189], ["Ga", 0.3333, 0.1667, 0.2189], ["Ga", 0.5, 0.5, 0.2189], ["Ga", 0.6667, 0.8333, 0.2189], ["Ga", 0.5, 0.0, 0.2189], ["Ga", 0.6667, 0.3333, 0.2189], ["Ga", 0.8333, 0.6667, 0.2189], ["Ga", 0.8333, 0.1667, 0.2189], ["N", 0.1667, 0.6667, 0.2324], ["N", 0.3333, 1.0, 0.2324], ["N", 0.1667, 0.1667, 0.2324], ["N", 0.3333, 0.5, 0.2324], ["N", 0.5, 0.8333, 0.2324], ["N", 0.5, 0.3333, 0.2324], ["N", 0.6667, 0.6667, 0.2324], ["N", 0.8333, 1.0, 0.2324], ["N", 0.6667, 0.1667, 0.2324], ["N", 0.8333, 0.5, 0.2324], ["N", 0.0, 0.8333, 0.2324], ["N", 1.0, 0.3333, 0.2324], ["H", 0.3333, 1.0, 0.2539], ["H", 0.1667, 0.1667, 0.2539], ["H", 0.3333, 0.5, 0.2539], ["H", 0.5, 0.8333, 0.2539], ["H", 0.6667, 0.6667, 0.2539], ["H", 0.6667, 0.1667, 0.2539], ["H", 0.8333, 0.5, 0.2539], ["H", 0.0, 0.8333, 0.2539], ["H", 1.0, 0.3333, 0.2539], ["Zr", 0.0471, 0.2533, 0.8877], ["Zr", 0.736, 0.5316, 0.7718], ["O", 0.3478, 0.1543, 0.7941], ["O", 0.5198, 0.4935, 0.6332], ["O", 0.6481, 0.8209, 0.6287], ["O", 0.0516, 0.9814, 0.9079], ["O", 0.1693, 0.2954, 0.9605], ["O", 0.1387, 0.3025, 0.6835], ["O", 0.0309, 0.9867, 0.9617], ["O", 0.747, 0.8993, 0.7356], ["O", 0.354, 0.19, 0.9647], ["Zr", 0.8626, 0.3253, 0.9317], ["O", 0.8926, 0.5498, 0.7948], ["Zr", 0.8712, 0.9725, 0.7703], ["O", 0.9259, 0.0065, 0.6908], ["O", 0.6614, 0.833, 0.9587], ["Zr", 0.0086, 0.8113, 0.9362], ["O", 0.8146, 0.1382, 0.6309], ["O", 0.5882, 0.3607, 0.7518], ["O", 0.8426, 0.7051, 0.9077], ["O", 0.0776, 0.4215, 0.9085], ["O", 0.8303, 0.6937, 0.961], ["Zr", 0.0841, 0.325, 0.7665], ["O", 0.4064, 0.5013, 0.6799], ["O", 0.6787, 0.3257, 0.9603], ["Zr", 0.4128, 0.3278, 0.8165], ["O", 0.5064, 0.5659, 0.9041], ["Ca", 0.9683, 0.7691, 0.8159], ["Zr", 0.109, 0.1497, 0.7113], ["O", 0.6367, 0.141, 0.9159], ["Zr", 0.554, 0.2122, 0.7242], ["Zr", 0.4934, 0.6899, 0.66], ["Zr", 0.2466, 0.5208, 0.8282], ["O", 0.3031, 0.043, 0.92], ["O", 0.8542, 0.6477, 0.6311], ["Zr", 0.2108, 0.0035, 0.7694], ["O", 0.2256, 0.3273, 0.8022], ["O", 0.4773, 0.9974, 0.9608], ["Ca", 0.0302, 0.5812, 0.8836], ["Zr", 0.4329, 0.3927, 0.8817], ["O", 0.662, 0.3813, 0.6921], ["O", 0.7953, 0.1396, 0.9603], ["O", 0.8892, 0.5888, 0.7398], ["O", 0.0411, 0.9899, 0.799], ["O", 0.9521, 0.0579, 0.8606], ["O", 0.7149, 0.9114, 0.7977], ["Ca", 0.4219, 0.8159, 0.8638], ["O", 0.0301, 0.4432, 0.7397], ["O", 0.2419, 0.1627, 0.8506], ["O", 0.2091, 0.85, 0.6825], ["O", 0.5353, 0.3471, 0.8495], ["Zr", 0.3584, 0.8734, 0.713], ["O", 0.1846, 0.3349, 0.6279], ["Ca", 0.2392, 0.5195, 0.7089], ["O", 0.4838, 0.095, 0.6825], ["Zr", 0.879, 0.4424, 0.7077], ["Zr", 0.6791, 0.9873, 0.9291], ["O", 0.3319, 0.1799, 0.6298], ["O", 0.449, 0.6976, 0.8238], ["O", 0.2544, 0.1443, 0.6824], ["Zr", 0.8755, 0.8602, 0.878], ["O", 0.7046, 0.7196, 0.673], ["O", 0.8719, 0.1504, 0.9096], ["O", 0.2101, 0.6325, 0.8547], ["Zr", 0.6977, 0.5313, 0.6586], ["O", 0.1435, 0.7687, 0.9114], ["O", 0.1739, 0.8495, 0.6296], ["O", 0.7672, 0.7509, 0.8429], ["O", 0.5677, 0.5109, 0.7984], ["O", 0.9754, 0.989, 0.6292], ["O", 0.7503, 0.2569, 0.7315], ["O", 0.5122, 0.5334, 0.9596], ["O", 0.0247, 0.529, 0.6285], ["O", 0.5133, 0.3004, 0.9055], ["O", 0.5561, 0.0096, 0.7281], ["O", 0.4839, 0.0256, 0.6306], ["Zr", 0.6643, 0.6769, 0.9338], ["O", 0.0528, 0.9825, 0.742], ["Zr", 0.5093, 0.1877, 0.9387], ["O", 0.1418, 0.8109, 0.7835], ["O", 0.726, 0.8586, 0.9051], ["Zr", 0.0678, 0.6159, 0.7656], ["Ca", 0.8565, 0.7884, 0.7133], ["O", 0.315, 0.6787, 0.96], ["Zr", 0.0714, 0.1519, 0.8258], ["O", 0.1573, 0.825, 0.9643], ["Ca", 0.6289, 0.2393, 0.8743], ["Zr", 0.754, 0.0675, 0.7156], ["Zr", 0.1878, 0.1434, 0.9398], ["Zr", 0.817, 0.9473, 0.6532], ["O", 0.9783, 0.4708, 0.9598], ["O", 0.8296, 0.2621, 0.6825], ["O", 0.0484, 0.8425, 0.8603], ["Zr", 0.3029, 0.3223, 0.6572], ["O", 0.3549, 0.6605, 0.6311], ["O", 0.8864, 0.6197, 0.6833], ["O", 0.9447, 0.1559, 0.739], ["O", 0.2375, 0.2836, 0.9045], ["O", 0.9539, 0.1679, 0.793], ["O", 0.8266, 0.3998, 0.8968], ["Zr", 0.2294, 0.0016, 0.8767], ["Ca", 0.0137, 0.3466, 0.6518], ["Zr", 0.634, 0.721, 0.8117], ["O", 0.6759, 0.9902, 0.6758], ["O", 0.6828, 0.3385, 0.6335], ["Zr", 0.314, 0.0206, 0.6552], ["O", 0.2335, 0.7203, 0.7381], ["O", 0.3965, 0.0038, 0.8644], ["Zr", 0.3161, 0.8328, 0.9374], ["O", 0.0632, 0.5325, 0.6838], ["O", 0.3709, 0.4522, 0.8467], ["O", 0.4719, 0.8547, 0.9117], ["O", 0.1458, 0.5149, 0.79], ["O", 0.408, 0.7464, 0.6914], ["Ca", 0.2966, 0.4945, 0.9355], ["O", 0.2157, 0.3172, 0.7392], ["Zr", 0.661, 0.1617, 0.6553], ["O", 0.0778, 0.33, 0.8482], ["O", 0.3448, 0.0459, 0.7365], ["O", 0.7917, 0.738, 0.7776], ["Zr", 0.0513, 0.6752, 0.6564]]}, "structure_after_r2scan": {"lattice_angstrom": [[9.567, 5.524, 0.0], [-9.567, 5.524, 0.0], [0.0, 0.0, 47.454]], "sites_fractional": [["Ga", 0.0045, 0.5072, 0.59], ["Ga", 0.1688, 0.8365, 0.5904], ["Ga", 0.0017, 0.0023, 0.5913], ["Ga", 0.171, 0.3356, 0.5892], ["Ga", 0.3375, 0.6678, 0.593], ["Ga", 0.3349, 0.1709, 0.5906], ["Ga", 0.5032, 0.5005, 0.5933], ["Ga", 0.6651, 0.8324, 0.591], ["Ga", 0.4985, 0.0042, 0.5926], ["Ga", 0.6705, 0.3364, 0.5926], ["Ga", 0.8379, 0.668, 0.5924], ["Ga", 0.8316, 0.1656, 0.5907], ["N", 0.1739, 0.6718, 0.5776], ["N", 0.3342, 0.0039, 0.5776], ["N", 0.1675, 0.167, 0.577], ["N", 0.3397, 0.5034, 0.5778], ["N", 0.501, 0.8385, 0.5787], ["N", 0.504, 0.336, 0.5784], ["N", 0.6694, 0.6666, 0.5789], ["N", 0.8325, 0.9999, 0.5776], ["N", 0.6666, 0.1688, 0.5783], ["N", 0.8348, 0.5014, 0.5776], ["N", 0.0006, 0.8344, 0.578], ["N", 0.0004, 0.3349, 0.5784], ["Ga", 0.1686, 0.6677, 0.5366], ["Ga", 0.3338, 0.0006, 0.5366], ["Ga", 0.1667, 0.1662, 0.5362], ["Ga", 0.3353, 0.5013, 0.5368], ["Ga", 0.4998, 0.8343, 0.5372], ["Ga", 0.5009, 0.3342, 0.5371], ["Ga", 0.667, 0.6661, 0.5373], ["Ga", 0.8331, 0.9998, 0.5366], ["Ga", 0.6661, 0.1669, 0.537], ["Ga", 0.8329, 0.5, 0.5367], ["Ga", 0.9996, 0.8332, 0.5368], ["Ga", 0.9997, 0.3334, 0.5367], ["N", 0.0, 0.5, 0.523], ["N", 0.1667, 0.8333, 0.523], ["N", 0.0, 0.0, 0.523], ["N", 0.1667, 0.3333, 0.523], ["N", 0.3333, 0.6667, 0.523], ["N", 0.3333, 0.1667, 0.523], ["N", 0.5, 0.5, 0.523], ["N", 0.6667, 0.8333, 0.523], ["N", 0.5, 0.0, 0.523], ["N", 0.6667, 0.3333, 0.523], ["N", 0.8333, 0.6667, 0.523], ["N", 0.8333, 0.1667, 0.523], ["Ga", 0.0, 0.5, 0.4818], ["Ga", 0.1667, 0.8333, 0.4818], ["Ga", 0.0, 0.0, 0.4818], ["Ga", 0.1667, 0.3333, 0.4818], ["Ga", 0.3333, 0.6667, 0.4818], ["Ga", 0.3333, 0.1667, 0.4818], ["Ga", 0.5, 0.5, 0.4818], ["Ga", 0.6667, 0.8333, 0.4818], ["Ga", 0.5, 0.0, 0.4818], ["Ga", 0.6667, 0.3333, 0.4818], ["Ga", 0.8333, 0.6667, 0.4818], ["Ga", 0.8333, 0.1667, 0.4818], ["N", 0.1667, 0.6667, 0.4683], ["N", 0.3333, 1.0, 0.4683], ["N", 0.1667, 0.1667, 0.4683], ["N", 0.3333, 0.5, 0.4683], ["N", 0.5, 0.8333, 0.4683], ["N", 0.5, 0.3333, 0.4683], ["N", 0.6667, 0.6667, 0.4683], ["N", 0.8333, 1.0, 0.4683], ["N", 0.6667, 0.1667, 0.4683], ["N", 0.8333, 0.5, 0.4683], ["N", 0.0, 0.8333, 0.4683], ["N", 1.0, 0.3333, 0.4683], ["Ga", 0.1667, 0.6667, 0.4271], ["Ga", 0.3333, 1.0, 0.4271], ["Ga", 0.1667, 0.1667, 0.4271], ["Ga", 0.3333, 0.5, 0.4271], ["Ga", 0.5, 0.8333, 0.4271], ["Ga", 0.5, 0.3333, 0.4271], ["Ga", 0.6667, 0.6667, 0.4271], ["Ga", 0.8333, 1.0, 0.4271], ["Ga", 0.6667, 0.1667, 0.4271], ["Ga", 0.8333, 0.5, 0.4271], ["Ga", 0.0, 0.8333, 0.4271], ["Ga", 1.0, 0.3333, 0.4271], ["N", 0.0, 0.5, 0.4136], ["N", 0.1667, 0.8333, 0.4136], ["N", 0.0, 0.0, 0.4136], ["N", 0.1667, 0.3333, 0.4136], ["N", 0.3333, 0.6667, 0.4136], ["N", 0.3333, 0.1667, 0.4136], ["N", 0.5, 0.5, 0.4136], ["N", 0.6667, 0.8333, 0.4136], ["N", 0.5, 0.0, 0.4136], ["N", 0.6667, 0.3333, 0.4136], ["N", 0.8333, 0.6667, 0.4136], ["N", 0.8333, 0.1667, 0.4136], ["Ga", 0.0, 0.5, 0.3723], ["Ga", 0.1667, 0.8333, 0.3723], ["Ga", 0.0, 0.0, 0.3723], ["Ga", 0.1667, 0.3333, 0.3723], ["Ga", 0.3333, 0.6667, 0.3723], ["Ga", 0.3333, 0.1667, 0.3723], ["Ga", 0.5, 0.5, 0.3723], ["Ga", 0.6667, 0.8333, 0.3723], ["Ga", 0.5, 0.0, 0.3723], ["Ga", 0.6667, 0.3333, 0.3723], ["Ga", 0.8333, 0.6667, 0.3723], ["Ga", 0.8333, 0.1667, 0.3723], ["N", 0.1667, 0.6667, 0.3588], ["N", 0.3333, 1.0, 0.3588], ["N", 0.1667, 0.1667, 0.3588], ["N", 0.3333, 0.5, 0.3588], ["N", 0.5, 0.8333, 0.3588], ["N", 0.5, 0.3333, 0.3588], ["N", 0.6667, 0.6667, 0.3588], ["N", 0.8333, 1.0, 0.3588], ["N", 0.6667, 0.1667, 0.3588], ["N", 0.8333, 0.5, 0.3588], ["N", 0.0, 0.8333, 0.3588], ["N", 1.0, 0.3333, 0.3588], ["H", 0.3333, 1.0, 0.3374], ["H", 0.1667, 0.1667, 0.3374], ["H", 0.3333, 0.5, 0.3374], ["H", 0.5, 0.8333, 0.3374], ["H", 0.6667, 0.6667, 0.3374], ["H", 0.6667, 0.1667, 0.3374], ["H", 0.8333, 0.5, 0.3374], ["H", 0.0, 0.8333, 0.3374], ["H", 1.0, 0.3333, 0.3374], ["Ga", 0.9972, 0.496, 0.9977], ["Ga", 0.1632, 0.8302, 0.0029], ["Ga", 0.001, 0.996, 0.0008], ["Ga", 0.1627, 0.3261, 0.9992], ["Ga", 0.3287, 0.6658, 0.9991], ["Ga", 0.3361, 0.1697, 0.0033], ["Ga", 0.5004, 0.5024, 0.9982], ["Ga", 0.6646, 0.8318, 0.9985], ["Ga", 0.4974, 0.9994, 0.0003], ["Ga", 0.67, 0.3349, 0.9992], ["Ga", 0.8307, 0.667, 0.0001], ["Ga", 0.8281, 0.1621, 0.9984], ["N", 0.1623, 0.6612, 0.0137], ["N", 0.3321, 0.9992, 0.0144], ["N", 0.1654, 0.1637, 0.0144], ["N", 0.3301, 0.4978, 0.0119], ["N", 0.4983, 0.8322, 0.0125], ["N", 0.5049, 0.339, 0.0134], ["N", 0.6649, 0.6678, 0.0133], ["N", 0.8329, 0.9974, 0.0122], ["N", 0.6642, 0.1654, 0.0134], ["N", 0.8338, 0.5015, 0.0127], ["N", 0.9965, 0.8301, 0.0147], ["N", 0.9968, 0.3282, 0.0123], ["Ga", 0.1657, 0.6647, 0.0546], ["Ga", 0.3337, 0.9998, 0.0553], ["Ga", 0.166, 0.1665, 0.0552], ["Ga", 0.333, 0.4996, 0.0538], ["Ga", 0.4999, 0.833, 0.0542], ["Ga", 0.5021, 0.3356, 0.0546], ["Ga", 0.6664, 0.6669, 0.0543], ["Ga", 0.833, 0.9998, 0.054], ["Ga", 0.6666, 0.1668, 0.0544], ["Ga", 0.8339, 0.5004, 0.0541], ["Ga", 0.999, 0.8327, 0.0553], ["Ga", 0.9995, 0.3327, 0.0538], ["N", 0.0, 0.5, 0.0682], ["N", 0.1667, 0.8333, 0.0682], ["N", 0.0, 0.0, 0.0682], ["N", 0.1667, 0.3333, 0.0682], ["N", 0.3333, 0.6667, 0.0682], ["N", 0.3333, 0.1667, 0.0682], ["N", 0.5, 0.5, 0.0682], ["N", 0.6667, 0.8333, 0.0682], ["N", 0.5, 0.0, 0.0682], ["N", 0.6667, 0.3333, 0.0682], ["N", 0.8333, 0.6667, 0.0682], ["N", 0.8333, 0.1667, 0.0682], ["Ga", 0.0, 0.5, 0.1095], ["Ga", 0.1667, 0.8333, 0.1095], ["Ga", 0.0, 0.0, 0.1095], ["Ga", 0.1667, 0.3333, 0.1095], ["Ga", 0.3333, 0.6667, 0.1095], ["Ga", 0.3333, 0.1667, 0.1095], ["Ga", 0.5, 0.5, 0.1095], ["Ga", 0.6667, 0.8333, 0.1095], ["Ga", 0.5, 0.0, 0.1095], ["Ga", 0.6667, 0.3333, 0.1095], ["Ga", 0.8333, 0.6667, 0.1095], ["Ga", 0.8333, 0.1667, 0.1095], ["N", 0.1667, 0.6667, 0.123], ["N", 0.3333, 1.0, 0.123], ["N", 0.1667, 0.1667, 0.123], ["N", 0.3333, 0.5, 0.123], ["N", 0.5, 0.8333, 0.123], ["N", 0.5, 0.3333, 0.123], ["N", 0.6667, 0.6667, 0.123], ["N", 0.8333, 1.0, 0.123], ["N", 0.6667, 0.1667, 0.123], ["N", 0.8333, 0.5, 0.123], ["N", 0.0, 0.8333, 0.123], ["N", 1.0, 0.3333, 0.123], ["Ga", 0.1667, 0.6667, 0.1642], ["Ga", 0.3333, 1.0, 0.1642], ["Ga", 0.1667, 0.1667, 0.1642], ["Ga", 0.3333, 0.5, 0.1642], ["Ga", 0.5, 0.8333, 0.1642], ["Ga", 0.5, 0.3333, 0.1642], ["Ga", 0.6667, 0.6667, 0.1642], ["Ga", 0.8333, 1.0, 0.1642], ["Ga", 0.6667, 0.1667, 0.1642], ["Ga", 0.8333, 0.5, 0.1642], ["Ga", 0.0, 0.8333, 0.1642], ["Ga", 1.0, 0.3333, 0.1642], ["N", 0.0, 0.5, 0.1777], ["N", 0.1667, 0.8333, 0.1777], ["N", 0.0, 0.0, 0.1777], ["N", 0.1667, 0.3333, 0.1777], ["N", 0.3333, 0.6667, 0.1777], ["N", 0.3333, 0.1667, 0.1777], ["N", 0.5, 0.5, 0.1777], ["N", 0.6667, 0.8333, 0.1777], ["N", 0.5, 0.0, 0.1777], ["N", 0.6667, 0.3333, 0.1777], ["N", 0.8333, 0.6667, 0.1777], ["N", 0.8333, 0.1667, 0.1777], ["Ga", 0.0, 0.5, 0.2189], ["Ga", 0.1667, 0.8333, 0.2189], ["Ga", 0.0, 0.0, 0.2189], ["Ga", 0.1667, 0.3333, 0.2189], ["Ga", 0.3333, 0.6667, 0.2189], ["Ga", 0.3333, 0.1667, 0.2189], ["Ga", 0.5, 0.5, 0.2189], ["Ga", 0.6667, 0.8333, 0.2189], ["Ga", 0.5, 0.0, 0.2189], ["Ga", 0.6667, 0.3333, 0.2189], ["Ga", 0.8333, 0.6667, 0.2189], ["Ga", 0.8333, 0.1667, 0.2189], ["N", 0.1667, 0.6667, 0.2324], ["N", 0.3333, 1.0, 0.2324], ["N", 0.1667, 0.1667, 0.2324], ["N", 0.3333, 0.5, 0.2324], ["N", 0.5, 0.8333, 0.2324], ["N", 0.5, 0.3333, 0.2324], ["N", 0.6667, 0.6667, 0.2324], ["N", 0.8333, 1.0, 0.2324], ["N", 0.6667, 0.1667, 0.2324], ["N", 0.8333, 0.5, 0.2324], ["N", 0.0, 0.8333, 0.2324], ["N", 1.0, 0.3333, 0.2324], ["H", 0.3333, 1.0, 0.2539], ["H", 0.1667, 0.1667, 0.2539], ["H", 0.3333, 0.5, 0.2539], ["H", 0.5, 0.8333, 0.2539], ["H", 0.6667, 0.6667, 0.2539], ["H", 0.6667, 0.1667, 0.2539], ["H", 0.8333, 0.5, 0.2539], ["H", 0.0, 0.8333, 0.2539], ["H", 1.0, 0.3333, 0.2539], ["Zr", 0.0447, 0.2499, 0.8874], ["Zr", 0.7334, 0.5301, 0.7714], ["O", 0.3426, 0.1533, 0.7935], ["O", 0.5166, 0.4925, 0.6331], ["O", 0.6637, 0.8253, 0.6303], ["O", 0.0496, 0.9822, 0.9077], ["O", 0.1691, 0.295, 0.9606], ["O", 0.1297, 0.2969, 0.6831], ["O", 0.0322, 0.9868, 0.9619], ["O", 0.7415, 0.895, 0.7358], ["O", 0.3536, 0.1892, 0.9645], ["Zr", 0.8608, 0.3224, 0.9315], ["O", 0.8874, 0.5463, 0.795], ["Zr", 0.8677, 0.9696, 0.7701], ["O", 0.9124, 0.0058, 0.6901], ["O", 0.6609, 0.8323, 0.9587], ["Zr", 0.008, 0.8113, 0.9361], ["O", 0.8155, 0.1525, 0.6305], ["O", 0.5884, 0.3625, 0.7499], ["O", 0.8415, 0.7064, 0.9076], ["O", 0.0733, 0.4175, 0.9084], ["O", 0.83, 0.6925, 0.961], ["Zr", 0.0799, 0.3214, 0.7664], ["O", 0.3935, 0.4945, 0.6795], ["O", 0.6732, 0.3219, 0.9602], ["Zr", 0.4098, 0.3266, 0.8161], ["O", 0.5049, 0.5615, 0.9041], ["Ca", 0.964, 0.7664, 0.8158], ["Zr", 0.1011, 0.1464, 0.7108], ["O", 0.6354, 0.1389, 0.9155], ["Zr", 0.5474, 0.2029, 0.7248], ["Zr", 0.4959, 0.6862, 0.6608], ["Zr", 0.2434, 0.5183, 0.8278], ["O", 0.2973, 0.0362, 0.9206], ["O", 0.8529, 0.6511, 0.6315], ["Zr", 0.2047, 0.0003, 0.7692], ["O", 0.2217, 0.3255, 0.8019], ["O", 0.4751, 0.9946, 0.9606], ["Ca", 0.026, 0.5776, 0.8834], ["Zr", 0.4295, 0.3892, 0.8812], ["O", 0.6579, 0.3555, 0.6885], ["O", 0.794, 0.1389, 0.9602], ["O", 0.887, 0.5847, 0.7398], ["O", 0.0368, 0.9871, 0.7988], ["O", 0.9472, 0.0571, 0.8602], ["O", 0.7112, 0.9098, 0.7973], ["Ca", 0.419, 0.8133, 0.8636], ["O", 0.0254, 0.439, 0.7394], ["O", 0.2384, 0.1614, 0.8509], ["O", 0.2039, 0.8461, 0.6825], ["O", 0.5316, 0.3434, 0.8491], ["Zr", 0.3545, 0.8681, 0.7126], ["O", 0.1824, 0.3394, 0.6275], ["Ca", 0.2359, 0.5173, 0.7089], ["O", 0.4721, 0.0887, 0.6837], ["Zr", 0.8782, 0.4372, 0.7077], ["Zr", 0.6773, 0.9857, 0.9289], ["O", 0.329, 0.1796, 0.6299], ["O", 0.445, 0.6945, 0.8232], ["O", 0.2438, 0.138, 0.6822], ["Zr", 0.8723, 0.8596, 0.8778], ["O", 0.6808, 0.6868, 0.6763], ["O", 0.8699, 0.1477, 0.9094], ["O", 0.2079, 0.6289, 0.8548], ["Zr", 0.694, 0.5259, 0.6582], ["O", 0.1387, 0.7639, 0.9114], ["O", 0.1708, 0.8497, 0.6295], ["O", 0.7629, 0.7518, 0.8427], ["O", 0.565, 0.5079, 0.7978], ["O", 0.9845, 0.0077, 0.6294], ["O", 0.7459, 0.2489, 0.7312], ["O", 0.5123, 0.5339, 0.9598], ["O", 0.0261, 0.5349, 0.6281], ["O", 0.5038, 0.2904, 0.9048], ["O", 0.5506, 0.0035, 0.7283], ["O", 0.4861, 0.0359, 0.6313], ["Zr", 0.663, 0.6756, 0.9336], ["O", 0.0479, 0.9793, 0.7413], ["Zr", 0.5065, 0.1833, 0.9383], ["O", 0.1368, 0.8079, 0.7833], ["O", 0.7223, 0.8565, 0.9048], ["Zr", 0.0639, 0.6136, 0.7653], ["Ca", 0.8445, 0.7839, 0.7117], ["O", 0.3129, 0.6764, 0.9601], ["Zr", 0.0683, 0.1497, 0.8255], ["O", 0.1539, 0.8207, 0.9644], ["Ca", 0.6264, 0.2372, 0.8737], ["Zr", 0.7497, 0.063, 0.7154], ["Zr", 0.1873, 0.1433, 0.9397], ["Zr", 0.823, 0.9842, 0.6509], ["O", 0.9759, 0.4662, 0.9599], ["O", 0.8367, 0.2614, 0.6825], ["O", 0.0448, 0.8422, 0.8601], ["Zr", 0.2941, 0.3178, 0.6568], ["O", 0.3647, 0.667, 0.6309], ["O", 0.8783, 0.6096, 0.6837], ["O", 0.9402, 0.1518, 0.7393], ["O", 0.2352, 0.2828, 0.9045], ["O", 0.9499, 0.1652, 0.7932], ["O", 0.8224, 0.3973, 0.8968], ["Zr", 0.2255, 0.0002, 0.8767], ["Ca", 0.0151, 0.3548, 0.6514], ["Zr", 0.6304, 0.7192, 0.811], ["O", 0.6682, 0.9978, 0.6754], ["O", 0.6825, 0.3421, 0.6322], ["Zr", 0.3079, 0.0183, 0.6552], ["O", 0.2304, 0.7157, 0.738], ["O", 0.3902, 0.9987, 0.8645], ["Zr", 0.3125, 0.8294, 0.9373], ["O", 0.0616, 0.5332, 0.6838], ["O", 0.3687, 0.4502, 0.8464], ["O", 0.4675, 0.8504, 0.9116], ["O", 0.1398, 0.5113, 0.7899], ["O", 0.4075, 0.7429, 0.6919], ["Ca", 0.2948, 0.4933, 0.9351], ["O", 0.2102, 0.3129, 0.7388], ["Zr", 0.6547, 0.1778, 0.6582], ["O", 0.0768, 0.3282, 0.8479], ["O", 0.3409, 0.041, 0.737], ["O", 0.7898, 0.7367, 0.7778], ["Zr", 0.0463, 0.6753, 0.6567]]}, "definitions": "The barrier for holes is the channel's valence edge less the insulator's, and that for electrons is the insulator's conduction edge less the channel's. By our own rule, the glass's valence edge passes over one filled level for every 20 anions, which in oxides usually puts it 0.2 to 0.7 eV under the highest, and with nitrogen can put it further. Its conduction edge passes over up to as many empty levels that are spread over fewer than ten atoms.", "run_times": ["r²SCAN and HSE06 on the channel's crystal (4 atoms): 11 s on 16 vCPUs (Intel Xeon).", "melt, quench and vibrations of the glass with PET-MAD, 6 runs (98 atoms): 1,842 to 2,009 s each on 4 vCPUs (AMD EPYC).", "r²SCAN relaxation of the glass in the DFT code, 6 runs (98 atoms): 168 to 707 s each on 16 vCPUs (AMD EPYC, Intel Xeon).", "levels of the glass in the DFT code, once with HSE06 and twice with dielectric-dependent PBE0, 6 runs (98 atoms): 200 to 255 s each on 16 vCPUs (AMD EPYC).", "melt and quench of the insulator on the channel with PET-MAD, 10 runs (289 atoms): 650 to 1,430 s each on 16 vCPUs (AMD EPYC, Intel Xeon).", "r²SCAN relaxation of the stack in the DFT code, 10 runs (379 atoms): 449 to 1,597 s each on 16 vCPUs (AMD EPYC, Intel Xeon)."]}